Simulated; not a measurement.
{"formula": "Ni3(PO4)2", "space_group": "P2_1/c", "property": "magnetic ground state among collinear orders", "method": {"name": "r²SCAN+U (U = 2.4 eV on Ni)", "program": "dft", "known_error": "On oxides and halides with a U in our tests, it told rightly whether a magnet has a net moment or is an antiferromagnet in 158 of 184, missed measured ordered moments by 0.3 μB on average, and gave an order to 10 of 11 that really have none. Its competing phases and elements may have used any of our builds. Put on one zero, their energies agreed within 0.13 meV per atom in nine of ten, but about one magnetic run in fifty ended in another state."}, "notes": ["The moments are spins alone, and a site's is that within a sphere whose radius is about 0.4 of its atom's shortest bond.", "A label such as Ni1 counts that element's sites, in the structure's order.", "A crystal with this formula and space group has been made, but this one began from another, predicted structure, and needn't have the same arrangement of atoms.", "In our tests on oxides of divalent Mn or Ni, the gap in r²SCAN with a U was mostly too narrow, by up to 1.8 eV."], "caution": "Some of these results are doubtful; see the notes after them.", "values": {"magnetic_order": "antiferromagnetic", "kind_of_order_is_decided_in_this_method": true, "net_moment_μB_per_formula_unit": 0.0, "site_moments_μB": {"Ni1": [1.7, -1.7], "Ni2": [1.69, -1.69], "Ni3": [1.7, -1.7], "O2": [0.05, -0.05], "O3": [0.04, -0.04], "O5": [0.07, -0.07], "O6": [0.06, -0.06], "O7": [0.04, -0.04]}, "list_of_orders": [{"order": "spins opposed in none of the Ni1–Ni1 pairs at 3.09 Å, all of the Ni3–Ni3 pairs at 3.29 Å, none of the Ni2–Ni3 pairs at 3.39 Å and all of the Ni1–Ni3 pairs at 3.90 Å", "energy_meV_per_magnetic_atom": -1.8}, {"order": "the ground state's order (spins opposed in none of the Ni1–Ni1 pairs at 3.09 Å, all of the Ni3–Ni3 pairs at 3.29 Å, none of the Ni2–Ni3 pairs at 3.39 Å and none of the Ni1–Ni3 pairs at 3.90 Å)", "energy_meV_per_magnetic_atom": -1.8}, {"order": "spins opposed in none of the Ni1–Ni1 pairs at 3.09 Å, all of the Ni3–Ni3 pairs at 3.29 Å, half of the Ni2–Ni3 pairs at 3.39 Å and half of the Ni1–Ni3 pairs at 3.90 Å", "energy_meV_per_magnetic_atom": -1.7}, {"order": "spins opposed in all of the Ni1–Ni1 pairs at 3.09 Å, all of the Ni3–Ni3 pairs at 3.29 Å, none of the Ni2–Ni3 pairs at 3.39 Å and all of the Ni1–Ni3 pairs at 3.90 Å", "energy_meV_per_magnetic_atom": -1.5}, {"order": "parallel spins", "energy_meV_per_magnetic_atom": 0}]}, "structure": {"cell": {"a": 8.635, "b": 10.942, "c": 6.09, "beta": 100.32}, "sites": [["Ni", "4e", 0.079, 0.1149, 0.1172], ["Ni", "4e", 0.2754, 0.0905, 0.6601], ["Ni", "4e", 0.3594, 0.6934, 0.6197], ["P", "4e", 0.0912, 0.6335, 0.8905], ["P", "4e", 0.3978, 0.087, 0.1909], ["O", "4e", 0.0639, 0.2025, 0.5965], ["O", "4e", 0.0704, 0.5639, 0.6653], ["O", "4e", 0.1399, 0.5552, 0.0959], ["O", "4e", 0.2237, 0.7258, 0.8699], ["O", "4e", 0.2722, 0.0792, 0.9758], ["O", "4e", 0.2956, 0.131, 0.3586], ["O", "4e", 0.4757, 0.5388, 0.7504], ["O", "4e", 0.4795, 0.6844, 0.337]], "relaxed_in": "r²SCAN+U (U = 2.4 eV on Ni)", "starting_structure": "a calculated one from the Materials Project"}, "ground_state": {"method": "r²SCAN+U", "program": "dft", "energy_above_hull_meV_per_atom": 42}, "notes_on_the_results": {"notes": ["By their coarse meshes of k-points, the list's energies can be several meV off.", "The crystal lies 42 meV per atom above another structure of this formula, a measured one (COD 9005770) in space group P2_1/c too but with its atoms arranged differently.", "Spins are parallel out to 3.09 Å, and opposed in all of the Ni3–Ni3 pairs at 3.29 Å and in none of the Ni2–Ni3 pairs at 3.39 Å.", "This is the lowest state found from 68 collinear starts. The list's distances and energies, per Ni, are from rougher runs with fewer k-points, on the structure relaxed from parallel spins. With the full k-points, and relaxed only where that promised a gain, this state lies 1.8 meV per Ni below parallel spins. Relaxing this order promised next to no gain, so its structure is the one to which the parallel start relaxed. The list leaves out further states, from −1.6 up."]}}